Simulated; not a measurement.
{"fragment": "CH3C(O)CO", "formula": "C3H3O2", "face": "Cu(111)", "about": "Part of a network of reactions for the thermal atomic layer deposition of Cu on itself. The slab was cut from the crystal at rev-vdW-DF2's lattice (a = 3.608 Å), and is 6.2 Å thick, with its lowest 50% of atoms held. In rev-vdW-DF2's tests of this slab with Cl, CO and an adatom, a finer k-mesh than the energies' moved an energy of adsorption by up to 0.02 eV (1.4%), a wider cell (where the site was the same) by 0.03 eV (2.2%), and more held layers by 0.04 eV (3.0%), where the percentages are of those energies' mean size.", "method": "Plane-wave PAW DFT. rev-vdW-DF2 made the structures and vibrations, from starts that learned potentials proposed, and r²SCAN+rVV10, optB88-vdW and RPBE are single points on those structures. optB88-vdW is close kin to rev-vdW-DF2, so their agreement shows little, and RPBE has no dispersion, so it binds large fragments too weakly. A star marks what is adsorbed. Each fragment is alone in its cell on a clean face, where a film that grows is crowded and rough. Energies are electronic, with no zero-point energy unless they say so. The slab is Cu64, with its lowest 32 atoms held, in a cell of 0.90 nm² by 25 Å, with a dipole correction. Its k-mesh is 2×2 shifted for structures and 4×4 shifted for energies, which are extrapolated from a Gaussian smearing of 0.2 eV. Each energy had a search for lower electronic states. rev-vdW-DF2's also tested for a magnet, and the other methods have spin only where it found one. Free molecules and solids were relaxed in rev-vdW-DF2 too, in cells and meshes of their own, and each method has one cutoff for them and the slab. Atoms count as bonded within 1.22 times the sum of their covalent radii plus 0.1 Å, and hollows of different stacking aren't told apart. Wavenumbers are with the slab held still, so by the reduced mass the stretch of a bond to one of its atoms is too low, by up to about half where that atom is much the lighter.", "search": "The learned potential PET-MAD relaxed 112 starts, which were made by docking it at random sites. It then tried 96 changes to the lowest. Another learned potential relaxed 144 more starts. DFT relaxed 5 of the proposed structures.", "known_errors": ["Against 9 binding energies of H, O and small molecules on Ru, Rh and Ir, derived from measurements, the mean absolute error was 0.33 eV (29% of the mean size) in rev-vdW-DF2, 0.49 (43%) in r²SCAN+rVV10, 0.33 (29%) in optB88-vdW and 0.29 (25%) in RPBE. In rev-vdW-DF2, all of them were too strong. RPBE's error is mostly that of NH₃ and two alkanes, which it binds too weakly or not at all. In rev-vdW-DF2, 7 differences between them of over 0.2 eV (0.61 on average) were 25% off, and 100% had the right sign. So rev-vdW-DF2 missed our pass mark (0.2 eV and 25%, with differences under 50% off and 85% right in sign). Trends between faces are barely tested. No measured case had a halogen, a precursor or a large ligand, or was on Mo or a compound.", "A random 75 early fragments were searched again, about three times as hard and from another seed. In rev-vdW-DF2 that found a state over 0.1 eV lower (3% of a mean formation energy) in 6 of them, by at most 0.8 eV. The larger ones among them had had about 50 to 65 starts on PET-MAD, where later ones have 112."], "formation_energy_eV": {"reaction": "3 CH4(g) + 2 H2O(g) → CH3C(O)CO* + 6.5 H2(g)", "rev-vdW-DF2": 4.6, "r²SCAN+rVV10": 4.87, "optB88-vdW": 4.44, "RPBE": 5.95, "range": "1.51 eV, 30% of their mean size (0.43 eV without RPBE)", "signs": "agree"}, "in_rev-vdW-DF2": {"bonded": "O to 1 Cu (×2); C to 2 Cu", "bonds_to_the_slab_Å": {"O6–Cu(s)": [2.08], "C7–Cu(s)": [2.04, 2.05], "O8–Cu(s)": [2.07]}, "own_bonds_Å": {"C1–H2": 1.1, "C1–H3": 1.1, "C1–H4": 1.09, "C1–C5": 1.49, "C5–O6": 1.25, "C5–C7": 1.49, "C7–O8": 1.28}, "bader_charge_e": -0.71, "bader_charges_e": {"C1": 0.01, "H2": 0.05, "H3": 0.05, "H4": 0.04, "C5": 0.84, "O6": -1.1, "C7": 0.44, "O8": -1.04}, "work_function_eV": {"clean": 5.02, "with_it": 4.52}, "d_band_centre_of_the_bonded_atoms_when_clean_eV": -2.44, "largest_move_of_a_slab_atom_Å": 0.15, "wavenumbers_cm-1": "44 86 107 122 141 169 211 235 320 498 543 579 828 922 967 1169 1285 1334 1397 1403 1508 2946 2999 3067", "poses_and_their_eV_above_it_on_the_structures_mesh": [["O to 1 Cu (×2); C to 2 Cu", 0.0], ["O to 1 Cu; C to 1 Cu", 0.2]], "structure_Å": "C1 0.00 0.00 4.01; H2 0.89 -0.61 4.24; H3 -0.87 -0.63 4.26; H4 0.00 0.91 4.62; C5 -0.02 0.33 2.56; O6 -0.03 1.52 2.16; C7 -0.03 -0.79 1.58; O8 -0.01 -2.00 2.00; Cu(s) -0.03 1.79 0.10; Cu(s) -1.30 -0.48 0.02; Cu(s) 1.25 -0.47 0.01; Cu(s) -0.03 -2.83 0.10"}, "run_times": ["a search for a fragment's poses with the learned potential PET-MAD (72 atoms): 673 s on 16 vCPUs (Intel Xeon).", "relaxations with a learned potential, and not DFT (72 atoms): 35 s on one shared H100.", "rev-vdW-DF2 relaxation of a slab, 6 runs (64 to 72 atoms): 33 to 402 s each on 16 vCPUs (AMD EPYC, Intel Xeon).", "rev-vdW-DF2 single point on a slab, with a search for lower electronic states, 3 runs (64 to 72 atoms): 22 to 346 s each on 16 vCPUs (AMD EPYC).", "r²SCAN+rVV10 single point on a slab, with a search for lower electronic states, 2 runs (64 to 72 atoms): 206 to 210 s each on 16 vCPUs (AMD EPYC).", "optB88-vdW single point on a slab, with a search for lower electronic states, 2 runs (64 to 72 atoms): 73 to 112 s each on 16 vCPUs (AMD EPYC, Intel Xeon).", "RPBE single point on a slab, with a search for lower electronic states, 2 runs (64 to 72 atoms): 50 to 112 s each on 16 vCPUs (AMD EPYC, Intel Xeon).", "rev-vdW-DF2 force constants of an adsorbate by finite differences in the DFT code, 2 runs (72 atoms): 433 to 747 s each on 16 vCPUs (AMD EPYC, Intel Xeon)."]}